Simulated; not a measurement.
{"formula": "Li3Ti3VO8", "space_group": "C2/m", "property": "magnetic ground state among collinear orders", "method": {"name": "r²SCAN+U (U = 1.4 eV on Ti and 1 eV on V)", "program": "dft", "known_error": "On oxides and halides with a U in our tests, it told rightly whether a magnet has a net moment or is an antiferromagnet in 158 of 184, missed measured ordered moments by 0.3 μB on average, and gave an order to 10 of 11 that really have none. Its competing phases and elements may have used any of our builds. Put on one zero, their energies agreed within 0.13 meV per atom in nine of ten, but about one magnetic run in fifty ended in another state."}, "notes": ["The moments are spins alone, and a site's is that within a sphere whose radius is about 0.4 of its atom's shortest bond.", "A label such as Ti2 counts that element's sites, in the structure's order.", "In our tests on oxides, the gap in r²SCAN with a U missed measured ones by 0.5 eV on average, and was about as often too wide as too narrow."], "caution": "Some of these results are doubtful; see the notes after them.", "structure": {"cell": {"a": 10.265, "b": 5.924, "c": 5.983, "beta": 125.33}, "sites": [["Li", "2a", 0, 0, 0], ["Li", "4e", 0.25, 0.25, 0], ["Ti", "2c", 0, 0, 0.5], ["Ti", "4f", 0.25, 0.25, 0.5], ["V", "2d", 0, 0.5, 0.5], ["O", "4i", 0.2343, 0, 0.7219], ["O", "4i", 0.25, 0, 0.2662], ["O", "8j", 0.0128, 0.234, 0.2825]], "relaxed_in": "r²SCAN+U (U = 1.4 eV on Ti and 1 eV on V)", "starting_structure": "a calculated one from the Materials Project"}, "values": {"magnetic_order": "antiferromagnetic", "kind_of_order_is_decided_in_this_method": true, "net_moment_μB_per_formula_unit": 0.0, "site_moments_μB": {"Ti2": [0.53, -0.53, 0.22, -0.22], "V": [2.01, -2.01]}, "list_of_orders": [{"order": "spins opposed in none of the Ti2–Ti2 pairs at 2.96 Å, none of the Ti2–V pairs at 2.96 Å, all of the Ti2–Ti2 pairs at 5.16 Å and all of the Ti2–V pairs at 5.18 Å", "energy_meV_per_magnetic_atom": -1.5}, {"order": "spins opposed in none of the Ti2–Ti2 pairs at 2.96 Å, none of the Ti2–V pairs at 2.96 Å, half of the Ti2–Ti2 pairs at 5.16 Å and half of the Ti2–V pairs at 5.18 Å", "energy_meV_per_magnetic_atom": -0.7}, {"order": "parallel spins", "energy_meV_per_magnetic_atom": 0}, {"order": "the ground state's order (spins opposed in half of the Ti2–Ti2 pairs at 2.96 Å, 1/4 of the Ti2–V pairs at 2.96 Å, half of the Ti2–Ti2 pairs at 5.16 Å and 3/4 of the Ti2–V pairs at 5.18 Å)", "energy_meV_per_magnetic_atom": 8.1}, {"order": "spins opposed in all of the Ti2–Ti2 pairs at 2.96 Å, half of the Ti2–V pairs at 2.96 Å, none of the Ti2–Ti2 pairs at 5.16 Å and half of the Ti2–V pairs at 5.18 Å (0.3 μB on Ti)", "energy_meV_per_magnetic_atom": 59}]}, "ground_state": {"method": "r²SCAN+U", "program": "dft", "energy_above_hull_meV_per_atom": 48}, "notes_on_the_results": {"notes": ["By their coarse meshes of k-points, the list's energies can be several meV off.", "The lowest calculated mixture of competing phases rests on the fitted energy of V, with which that metal's compounds are usually off by 0.1 eV for each of its atoms, and seldom by over 0.3. Alloys and other metal-rich compounds of V are left out in r²SCAN+U, and one of them might lower the mixture.", "Spins are opposed in half of the Ti2–Ti2 pairs at 2.96 Å and in 1/4 of the Ti2–V pairs at 2.96 Å. The spins form (1 1 −1) layers 2.1 Å apart, two up and two down.", "This is the lowest state found from 13 collinear starts. The list's distances and energies, per magnetic atom, are from rougher runs with fewer k-points, on the structure to which parallel spins first relaxed. With the two compared states relaxed and with the full k-points, this state lies 3.4 meV per magnetic atom below parallel spins. The order that is lowest in the list has no final run to set against this one, so the pattern of the opposed spins is in doubt. The list leaves out further states, from +8.8 up. In the list, the states at 0 and +59 are metals. The atoms that count as magnetic here are 2/3 of the Ti and all of the V.", "Parallel spins gain 9.1 meV per magnetic atom by a distortion that changes the crystal's symmetry, to which an opposed order led, and the comparison allows for that.", "In its magnetic order, a distortion strains the crystal by up to 0.2% and shifts atoms by up to 0.07 Å, which is averaged out in the structure that is given. Before that averaging, half of Ti2 has 6 O at 1.99 to 2.09 Å and half has 6 O at 1.98 to 2.07 Å."]}}